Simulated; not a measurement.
{"formula": "SrAuIn3", "space_group": "I4mm", "property": "phonon-limited electrical resistivity", "method": {"name": "Harmonic phonons and their coupling to the electrons by linear response in r²SCAN, without spin–orbit coupling, and then the Boltzmann equation, whose result our own script scales to the converged plasma energy", "program": "dft", "known_error": "In our tests it gave 0.35 to 1.6 times the measured resistivities of 37 compounds, and typically 0.85 times."}, "notes": ["The mesh of phonons stands for a supercell 12 Å wide. The electrons' smearing of 0.4 eV, with which the phonons were calculated, can hide a weak charge-density wave. For the sums over the Fermi surface, the phonons and their coupling were interpolated onto a much denser mesh.", "The resistivity that is given without an axis is the inverse of the conductivity's mean over directions, the mean free path is a mean too, and the plasma energy a root mean square.", "Spin–orbit coupling is left out, which may matter with Au.", "In our tests on 20 superconductors, λ in r²SCAN was typically 1.5 times the value inferred from experiment."], "caution": "Some of these results are doubtful; see the notes after them.", "structure": {"cell": {"a": 4.619, "c": 12.396}, "sites": [["Sr", "2a", 0, 0, 0], ["Au", "2a", 0, 0, 0.3964], ["In", "2a", 0, 0, 0.6135], ["In", "4b", 0, 0.5, 0.2652]], "relaxed_in": "r²SCAN", "starting_structure": "a calculated one from the Materials Project"}, "values": {"resistivity_300K_microohm_cm": 15, "resistivity_by_axis_300K_microohm_cm": {"a": 15, "c": 17}, "resistivity_rise_300K_percent_per_K": 0.34, "resistivity_77K_microohm_cm": 3.3, "resistivity_of_8nm_wire_along_best_of_three_axes_300K_microohm_cm": 30, "current_weighted_mean_free_path_300K_nm": 9.9, "drude_lifetime_300K_fs": 9.8, "electronic_thermal_conductivity_by_wiedemann_franz_300K_W_per_m_K": 48, "plasma_energy_eV": 5.7, "plasma_energy_by_axis_eV": {"a": 5.8, "c": 5.5}, "root_mean_square_fermi_speed_1e6_m_per_s": 0.93, "states_of_both_spins_at_fermi_level_per_eV_per_atom": 0.38, "electron_phonon_coupling_lambda": 0.44, "transport_electron_phonon_coupling": 0.43, "phonon_energy_below_which_half_of_the_transport_coupling_lies_meV": 8.6, "phonon_energy_below_which_half_of_the_resistivity_at_77K_lies_meV": 6.9}, "ground_state": {"method": "r²SCAN", "program": "dft", "energy_above_hull_meV_per_atom": 0, "magnetic_order": "none"}, "notes_on_the_results": {"notes": ["In μΩ cm, the resistivity is 1207 times the transport coupling, λ_tr, over the square of the plasma energy in eV, times 0.99 for how fully 300 K excites the phonons, and times 0.99 for the rest: the current favours the states that scatter least, and the bands change within kT of the Fermi level. The rise with temperature and the value at 77 K are by Ziman's formula, which at 77 K lay 10 to 80% above the full Boltzmann equation in our tests.", "The wire is a square one along a, the best of three directions at right angles, whose walls scatter every electron diffusely. Wires in other directions may differ: in our two tests on cubic metals, they gave up to 7% more in NiAl, and about twice as much in ReO₃.", "The mean free path isn't scaled to the converged plasma energy, and its convergence with the mesh for the Fermi surface wasn't checked. With an eighth of the points on the mesh for the Fermi surface, the resistivity comes out within 1%, and the wire's differs by under 1%. The full mesh's density of states is within 3% of the converged one. The phonons' own mesh wasn't refined. The phonons were calculated directly at none of the wavevectors that would double the primitive cell, so an instability there could be missed."]}, "run_times": {"this_property": ["r²SCAN single point, 2 runs (5 atoms): 6 s (75 k-points) and 17 s (800 k-points) on 4 vCPUs (Intel Xeon).", "r²SCAN relaxation (5 atoms, 256 k-points, 5 steps): 20 s on 4 vCPUs (Intel Xeon).", "r²SCAN relaxation (5 atoms, 800 k-points, 5 steps): 24 s on 16 vCPUs (Intel Xeon).", "r²SCAN DFPT electron–phonon coupling with its ground state, Boltzmann resistivity and Eliashberg equations (5 atoms, 243 k-points, 9-point q-mesh, 9,000-point fine k- and q-mesh): 40 min on 16 vCPUs (Intel Xeon).", "Together these used 11 vCPU-hours."]}}